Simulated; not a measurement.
{"formula": "Sr2ZnBiP", "space_group": "P2_1/m", "property": "infrared spectrum", "method": {"name": "r²SCAN+rVV10, from the harmonic vibrations at Γ and the Born charges, with the response to a field in r²SCAN", "program": "dft", "known_error": "In our tests of r²SCAN on 200 measured infrared and Raman lines of 41 crystals, half of the frequencies were within 1.6% and nine in ten within 7%, soft ones worst, but no intensity was compared with a measurement."}, "notes": ["By symmetry, the optical modes are 10Ag + 5Bg, seen in Raman spectra alone; and 4Au + 8Bu, seen in infrared spectra alone.", "Only a few kinds of bond are examined in naming a mode's motion, so it may also stretch others.", "The lines are at their harmonic, transverse frequencies. Stability away from Γ wasn't calculated. Intensities are areas, averaged over directions and for a mole of the formula as it's written. A relative one has the largest as 100, and is null where symmetry forbids the line. Brackets give the direction of the field that is absorbed. Only the main shares of the kinetic energy are given.", "The values leave out spin–orbit coupling.", "The remaining notes are on the crystal's structure and ground state.", "Without spin–orbit coupling, the gap in r²SCAN+rVV10 of a compound of Pb, Bi or Po can be far wider than the real one, as it is in PbTe and Bi₂Te₃.", "With spin–orbit coupling a gap in r²SCAN+rVV10 is usually too narrow, so it needn't be nearer the real one than the gap without."], "values": {"infrared_active_lines": 12, "strongest_line_cm-1": 357, "its_intensity_km_per_mol": 612, "total_intensity_km_per_mol": 1798, "highest_polar_longitudinal_frequency_cm-1": 386, "lines": [{"frequency_cm-1": 41, "symmetry": "Ag", "relative_intensity": null, "raman_active": true, "kinetic_energy": "Bi 70%, Sr 23%"}, {"frequency_cm-1": 45, "symmetry": "Ag", "relative_intensity": null, "raman_active": true, "kinetic_energy": "Bi 52%, Zn 23%, Sr 22%"}, {"frequency_cm-1": 51, "symmetry": "Bg", "relative_intensity": null, "raman_active": true, "kinetic_energy": "Bi 75%, Zn 25%"}, {"frequency_cm-1": 65, "symmetry": "Bu (⊥ b)", "relative_intensity": 9, "raman_active": false, "kinetic_energy": "Sr 75%, Bi 21%"}, {"frequency_cm-1": 69, "symmetry": "Bg", "relative_intensity": null, "raman_active": true, "kinetic_energy": "Sr 85%"}, {"frequency_cm-1": 69, "symmetry": "Ag", "relative_intensity": null, "raman_active": true, "kinetic_energy": "Sr 49%, Bi 30%, Zn 20%"}, {"frequency_cm-1": 75, "symmetry": "Au (∥ b)", "relative_intensity": 3, "raman_active": false, "kinetic_energy": "Sr 50%, Bi 31%"}, {"frequency_cm-1": 78, "symmetry": "Bu (⊥ b)", "relative_intensity": 9, "raman_active": false, "kinetic_energy": "Bi 46%, Sr 35%, Zn 17%"}, {"frequency_cm-1": 89, "symmetry": "Bu (⊥ b)", "relative_intensity": 8, "raman_active": false, "kinetic_energy": "Sr 62%, Bi 35%"}, {"frequency_cm-1": 93, "symmetry": "Ag", "relative_intensity": null, "raman_active": true, "kinetic_energy": "Sr 68%, Bi 25%"}, {"frequency_cm-1": 100, "symmetry": "Bu (⊥ b)", "relative_intensity": 5, "raman_active": false, "kinetic_energy": "Zn 67%, Sr 29%"}, {"frequency_cm-1": 100, "symmetry": "Ag", "relative_intensity": null, "raman_active": true, "kinetic_energy": "Sr 49%, Zn 44%"}, {"frequency_cm-1": 101, "symmetry": "Au (∥ b)", "relative_intensity": 0, "raman_active": false, "kinetic_energy": "Sr 99%"}, {"frequency_cm-1": 104, "symmetry": "Bg", "relative_intensity": null, "raman_active": true, "kinetic_energy": "Sr 100%"}, {"frequency_cm-1": 110, "symmetry": "Ag", "relative_intensity": null, "raman_active": true, "kinetic_energy": "Sr 74%, Zn 22%"}, {"frequency_cm-1": 131, "symmetry": "Ag", "relative_intensity": null, "raman_active": true, "kinetic_energy": "Sr 74%, Zn 17%"}, {"frequency_cm-1": 147, "symmetry": "Au (∥ b)", "relative_intensity": 31, "raman_active": false, "kinetic_energy": "Zn 75%, Bi 25%", "motion": "stretches Zn–Bi"}, {"frequency_cm-1": 148, "symmetry": "Bg", "relative_intensity": null, "raman_active": true, "kinetic_energy": "Zn 74%, Bi 25%", "motion": "stretches Zn–Bi"}, {"frequency_cm-1": 152, "symmetry": "Bu (⊥ b)", "relative_intensity": 0, "raman_active": false, "kinetic_energy": "Sr 97%"}, {"frequency_cm-1": 168, "symmetry": "Ag", "relative_intensity": null, "raman_active": true, "kinetic_energy": "Zn 48%, Sr 28%, P 16%", "motion": "shifts ZnP groups"}, {"frequency_cm-1": 172, "symmetry": "Bu (⊥ b)", "relative_intensity": 5, "raman_active": false, "kinetic_energy": "Zn 59%, Sr 17%", "motion": "shifts ZnP groups"}, {"frequency_cm-1": 218, "symmetry": "Bu (⊥ b)", "relative_intensity": 56, "raman_active": false, "kinetic_energy": "P 87%", "motion": "turns ZnP groups"}, {"frequency_cm-1": 219, "symmetry": "Ag", "relative_intensity": null, "raman_active": true, "kinetic_energy": "P 85%", "motion": "turns ZnP groups"}, {"frequency_cm-1": 225, "symmetry": "Au (∥ b)", "relative_intensity": 67, "raman_active": false, "kinetic_energy": "P 86%", "motion": "turns ZnP groups"}, {"frequency_cm-1": 228, "symmetry": "Bg", "relative_intensity": null, "raman_active": true, "kinetic_energy": "P 85%", "motion": "turns ZnP groups"}, {"frequency_cm-1": 357, "symmetry": "Bu (⊥ b)", "relative_intensity": 100, "raman_active": false, "kinetic_energy": "P 76%, Zn 23%", "motion": "stretches Zn–P"}, {"frequency_cm-1": 370, "symmetry": "Ag", "relative_intensity": null, "raman_active": true, "kinetic_energy": "P 78%, Zn 22%", "motion": "stretches Zn–P"}]}, "structure": {"cell": {"a": 7.585, "b": 4.484, "c": 9.378, "beta": 106.74}, "sites": [["Sr", "2e", 0.1946, 0.25, 0.3932], ["Sr", "2e", 0.2259, 0.25, 0.9733], ["Zn", "2e", 0.5191, 0.25, 0.74], ["Bi", "2e", 0.6938, 0.25, 0.3014], ["P", "2e", 0.8286, 0.25, 0.8235]], "relaxed_in": "r²SCAN+rVV10", "starting_structure": "a calculated one from the Alexandria database"}, "ground_state": {"method": "r²SCAN+rVV10", "program": "dft", "energy_above_hull_meV_per_atom": 3, "magnetic_order": "none"}, "notes_on_the_results": {"notes": ["The Born charges, as means over directions and each element's atoms, are 2.42 for Sr, 1.39 for Zn, −2.83 for Bi and −3.40 for P. A line's dipole needn't follow from the mean Born charges, since their principal values run from −0.28 to 2.68 for Zn, from −4.03 to −1.98 for Bi and from −4.24 to −2.74 for P."]}, "run_times": {"this_property": ["r²SCAN+rVV10 finite-difference Γ-point phonons with their ground state (10 atoms, 120 k-points): 1.9 min on 16 vCPUs (AMD EPYC).", "r²SCAN DFPT permittivity and Born charges with their ground state (10 atoms, 120 k-points, further k-points of its own for the field's response): 2.2 min on 16 vCPUs (AMD EPYC).", "Together these used 65 vCPU-minutes."]}}